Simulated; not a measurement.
{"formula": "CsCuPS4", "space_group": "I4/mcm", "property": "refractive index and optical absorption", "method": {"name": "r²SCAN+rVV10 by independent particles, moved to HSE06's gap, without excitons, local fields, phonons or spin–orbit coupling", "program": "dft", "known_error": "We have no test on magnets, and in our tests on 54 other crystals with direct gaps over 1.2 eV, it missed the refractive index measured below the gap by 3% on average."}, "notes": ["The onsets share the error of HSE06's gap. In our tests on 44 magnetic insulators of 3d metals, HSE06 missed the measured gap, mostly an edge of absorption, by 0.7 eV on average, and was usually too wide.", "The remaining notes are on the crystal's structure and ground state.", "Without a U, the gap in r²SCAN+rVV10 of a compound with moments on an open d shell can be several times too narrow.", "r²SCAN+rVV10 can choose the wrong magnetic order, or give one to a crystal that really has none."], "caution": "Some of these results are doubtful; see the notes after them.", "structure": {"cell": {"a": 8.513, "c": 11.994}, "sites": [["Cs", "4a", 0, 0, 0.25], ["Cu", "4d", 0, 0.5, 0], ["P", "4b", 0, 0.5, 0.25], ["S", "16l", 0.1304, 0.6304, 0.1404]], "relaxed_in": "r²SCAN+rVV10", "starting_structure": "a calculated one from the Open Quantum Materials Database"}, "values": {"refractive_index_at_long_wavelengths": 2.07, "electronic_permittivity": 4.3, "refractive_index_at_589_nm": 2.2, "refractive_index_at_589_nm_by_polarisation": {"across c": 1.88, "along c": 2.73}, "birefringence_at_long_wavelengths": 0.353, "birefringence_at_589_nm": 0.844, "abbe_number": null, "onset_of_direct_absorption_at_1_per_μm_eV": 2.01, "onset_above_band_gap_eV": 0.04, "onset_of_direct_absorption_at_10_per_μm_eV": 2.03, "direct_absorption_at_589_nm_per_μm": 65, "efficiency_of_an_ideal_solar_cell_0.5_μm_thick_by_direct_absorption_percent": 10.1}, "ground_state": {"method": "r²SCAN+rVV10", "program": "dft", "energy_above_hull_meV_per_atom": 38, "magnetic_order": "antiferromagnetic"}, "notes_on_the_results": {"notes": ["Every transition is moved up by 1.17 eV, which makes the least direct gap 2.01 eV, as in HSE06. The band gap in HSE06 is 1.97 eV, and without phonons nothing is absorbed between the two.", "The transition across r²SCAN+rVV10's least direct gap is forbidden or nearly so: its Kane energy 2|p|²/m is under 0.01 eV. The first transition at that point whose mean Kane energy is 1 eV or more lies 1.84 eV higher. But absorption is strong just above that gap, so the transition across the least direct gap doesn't describe the edge.", "Up to 9 eV, the mean ε₂, smoothed by 0.1 eV, has 6 peaks, of which the lowest in energy and the most prominent are 6.5 at 2.1 eV, 3.6 at 3.9 eV, 2.8 at 6.1 eV and 6.1 at 7.7 eV.", "Light of 589 nm lies above the direct gap, so the index there is the real part of a complex one, which we haven't tested and which can change fast with the wavelength. The mean index doesn't rise from 656 nm to 486, where it is 2.66 and 1.78, so it has no Abbe number.", "Sunlight (AM1.5G) offers 15.2 mA/cm² above the band gap of 1.97 eV, of which a film 500 nm thick on a mirror, with no reflection at its front, absorbs 6.6. With only the radiative loss of a perfect absorber with that gap, a film's efficiency would be 10.1%. That is as uncertain as the absorption near the edge.", "The shift exceeds the gap that it corrects, so the strength of the absorption near the edge is uncertain. Where that absorption is strong, the index is uncertain too, even at long wavelengths. In a magnet one shift for all transitions is crude, and those within an ion's own shell, which colour many such crystals, are missing. Local fields, which are strong in a molecule or a molecular ion, would lower the index most along its bonds, and can halve the birefringence."]}, "run_times": {"this_property": ["HSE06 single point with band energies (28 atoms, 8 k-points, bands at 8 k-points, spin-polarised): 65 s on 32 vCPUs (AMD EPYC).", "r²SCAN+rVV10 single point with independent-particle optics (28 atoms, 54 k-points, 265 bands, k·p interpolation between the k-points, spin-polarised): 2.3 min on 16 vCPUs (Intel Xeon).", "r²SCAN+rVV10 single point with independent-particle optics (28 atoms, 54 k-points, 1 k-point for the optics, 45 empty bands, spin-polarised): 40 s on 16 vCPUs (AMD EPYC).", "Together these used 82 vCPU-minutes."]}}